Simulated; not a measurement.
{"title": "A matched pair for the selective deposition of Mo: MoO₂Cl₂, with hexyne as the inhibitor, on TiN(100) and on HfO₂", "precursor": "MoO₂Cl₂ [dichlorodioxomolybdenum]", "inhibitor": "hexyne [3-hexyne]", "co-reactant": "H₂ [hydrogen]", "series": ["Selective deposition: MoO₂Cl₂ [dichlorodioxomolybdenum], after hexyne [3-hexyne], on two surfaces. The first is each member in turn, and the second is amorphous HfO₂ with 6.7 OH per nm²", "Selective deposition: MoO₂Cl₂ [dichlorodioxomolybdenum], after each inhibitor, on two surfaces. The first is bare TiN(100), and the second is amorphous HfO₂ with 6.7 OH per nm²"], "method": "Plane-wave PAW DFT, on periodic slabs. Learned potentials quenched any glass and proposed the poses and paths, and r²SCAN+rVV10 refined the lowest, so it gives the structures, bond lengths and charges. The other functionals' energies are single points on those structures, with hybrids only where the slab has a gap. A lower pose or path may exist, and only a few sorts of first reaction were searched. On a layer those were up to three sorts at what is left of the surface, and one attack on the inhibitor.", "known_errors": "Such calculations failed our test of whether they predict a measured selectivity. A kinetic rule, which we fixed beforehand, turned their energies into a call of growth on one surface, on the other, or with no selectivity. It was right for 22 of 50 published cases (44%), where always saying “no selectivity” is right for 25. Of the 25 selective cases it got 6 and had 3 backwards, and it called 9 of the other 25 selective. Where all the functionals agreed it was right for 19 of 38. On 24 further cases it got 11, as does that same guess. This tests the slabs, the energies and that rule together, and says nothing of any one energy's accuracy. The simpler comparisons of rates that are given here weren't tested themselves, and neither they nor the methods' agreement should be read as a forecast of whether or where a film grows. Each surface is one small, ideal patch, which is taken to stay as it is. A rate is that of the most reactive site that was found, however scarce, so a face with few such sites can seem as reactive as one with many. Steps, grain boundaries, dirt, later reactions, the precursor's decomposition in the gas and the growth of nuclei are left out, so a ratio of first steps' rates isn't a film's selectivity. This method's transition states missed our check against measurements: r²SCAN+rVV10 put 18 of 19, mostly of small molecules on silicon and metals, lower against the gas than experiments do, and was off by 0.38 eV on average (76% of their mean size, or 3.7 decades in a rate at 250 °C), and rev-vdW-DF2 by 0.30 eV (59%). A second check judged r²SCAN+rVV10's mean errors by pass marks that we fixed beforehand. Its measurements are mostly of small molecules, and its desorptions mostly of weakly bound ones, near 200 K. The 55 free-energy barriers to desorption from metals were 22% off, mostly too high, which passes, but is no better than guessing one value for all (rev-vdW-DF2 was 30% off, mostly too low, and misses). Without Au and Ag r²SCAN+rVV10's error is 32%, which would miss. The 31 on bare oxides and graphite were 18% off, which passes (rev-vdW-DF2 was 29% off, and misses). The 20 prefactors of desorption were 1.5 decades off, mostly too high, which only just passes, but is no better than guessing one value for all. The 16 free-energy barriers to a first reaction on metals were 26% off, mostly too low, which misses (rev-vdW-DF2 was 26% off, mostly too low, and misses). The 14 free-energy barriers to a layer's decomposition on metals were 51% off, mostly too high, which misses, and is no better than guessing one value for all (rev-vdW-DF2 was 50% off, and misses). The worst was four times too high, in a perfect layer that left its fragments no free site, and 3 more layers gave no value. The 10 chances that a precursor reacts at a collision were 4.2 decades off, too high in 8, which misses, and is no better than guessing one value for all (rev-vdW-DF2 was 4.0 decades off, too high in 8, and misses). About half of those references are our estimates from the dose that saturates a face, whereas the calculation is for its best site. The 12 chances that H₂ or CH₄ reacts at a collision with a metal were 1.6 decades off, too high in 12, which passes (rev-vdW-DF2 was 1.0 decades off, too high in 10, and passes). The 43 full layers' densities were 27% off, which misses. On metals the outcome was right for 42 of 43 molecules that react on heating, and 18 of 27 that leave whole, which misses. Another 5 of its slowest cases hadn't ended. No rate was checked for a precursor of Mo, Ru or Hf, on a native oxide, or for any precursor on a layer. ", "definitions": "Energies are electronic ones, in eV, with no zero-point term. A binding energy, a top and a reaction energy count from the surface and the molecule apart, and are negative where they lie lower. A reaction's top is its highest saddle, or what stands in for one, and its products may lie higher still. Its barrier is that top above the whole molecule's bound state, as it's given. No barrier was searched between that state and the gas or a path's start, so the desorption barrier is taken as the binding's size. A reaction's values are those of the site where its path was followed, and its product may lie lower at another. A table of the fastest reaction's rates takes each method's own fastest at each temperature. But on a layer each reaction's way in from the gas was followed too, and gives the top where it's the harder step. A layer's loss counts from the intact layer, with any co-reactant apart. It's that of one of the better-held molecules, so a weaker one may go sooner, and the last ones later. A method that has no value for it is given r²SCAN+rVV10's in the fates. Those and the uptakes are a freshly dosed layer's, before any co-reactant. A star marks what is bound to the surface, and ·H a molecule or ligand that has taken up a hydrogen.", "rates": {"about": "Rates are by transition-state theory, from each named method's energies on r²SCAN+rVV10's structures, with a value for each temperature. The spread is the range of the methods' logarithms. rev-vdW-DF2 and optB88-vdW are close kin, so their agreement shows little. Gases are ideal, with their translation, rigid rotation, symmetry number and spin. Calculated vibrations are r²SCAN+rVV10's harmonic ones, of the whole molecule and of the surface's light atoms that it engages. A small imaginary one counts as real, and any under 50 cm⁻¹ is raised to that. Vibrations from the clean face are r²SCAN+rVV10's harmonic ones for the same sort of state without the inhibitor, so they leave out any entropy that crowding takes. Estimated vibrations come from a rule of ours, which turns a gas's rigid motions into soft vibrations and is fitted to calculated ones, so their prefactors are only typical ones. On 919 calculated states, most of them outside that fit, it misses the free energy's thermal part by 12% on average (about 13-fold in a rate at 280 °C), and by far more with bulky ligands, so it's shifted to match a like calculated state where there is one. Every site is taken to cover 0.2 nm², to match the calculated one, to ignore its neighbours and to trap each molecule that strikes it while it's empty. Desorption follows from that by detailed balance. “At once” marks a constant over kT/h, about 10¹³ s⁻¹, where this theory fails and no spread is given. A reaction's rate is how fast an unreacted site is converted for good, if that were its only reaction. A product can fall back until its by-product leaves, or until a further step uses it up, which is assumed to take a second. Only the time that a site spends unreacted is counted, so a rate can exceed that step's. A layer's group that leaves as a molecule counts as lost only once it's in the gas. An H atom that splits off an arriving molecule on a metal is assumed not to return. The rate includes the wait for a molecule, so it can't exceed the collisions, and methods that all reach that limit may still differ on the barrier. Tunnelling, other conformers and a weakly bound molecule's free gliding are left out, so the spread isn't the whole error. These are single steps on an ideal face, and not rates of growth.", "celsius": [250, 400, 550], "pressures_Pa": {"precursor": 10, "inhibitor": 100, "co-reactant": 100}}, "surfaces": {"TiN(100)": {"is": "bare TiN(100)", "work_function_eV": {"r²SCAN+rVV10": 2.79}}, "HfO₂": {"is": "amorphous HfO₂ with 6.7 OH per nm²", "note": "This is one patch of 1.2 nm² of one glass, whose sites differ from each other and from other patches'.", "slab's_band_edges_from_the_vacuum_eV": {"r²SCAN+rVV10": {"highest_filled": -5.69, "lowest_empty": -1.4}, "HSE06-D3(BJ)": {"highest_filled": -6.39, "lowest_empty": -1.07}}}}, "precursor_on_the_clean_surfaces": {"TiN(100)": {"cell": "1.16 nm², 104 atoms before the gas, 3×3 k-points and 540 eV", "whole_molecule": {"held_by": "2 bonds between its O and the face's Ti, 1 bond between its Mo and the face's N and 2 bonds between its Cl and the face's Ti", "shortest_distances_Å": {"its O to the face's Ti": 1.91, "its Mo to the face's N": 2.03, "its Cl to the face's Ti": 2.45}, "its_most_stretched_bond": "Mo–Cl, by 13%", "bader_charge_of_the_bound_molecule_e": -1.6, "binding_energy_eV": {"r²SCAN+rVV10": -4.87, "rev-vdW-DF2": -4.16, "optB88-vdW": -4.36, "spread": "0.71 eV (15%)"}, "vibrations": "calculated", "desorption": {"log10_prefactor_per_second_at_400_C": 18.5, "log10_rate_constant_per_second": {"r²SCAN+rVV10": [-27.1, -16.9, -10.5], "rev-vdW-DF2": [-20.3, -11.6, -6.1], "optB88-vdW": [-22.2, -13.1, -7.4], "spread": [6.8, 5.3, 4.4]}}}, "fastest_reaction_by_r²SCAN+rVV10_at_400_C": {"equation": "MoO₂Cl₂ → MoO₂Cl* + Cl*", "doubts": ["Some of these results are doubtful; see the notes after them."], "sort": "scission of its Mo–Cl bond", "lengths_at_its_top_Å": {"Mo–Cl, parting": 4.0}, "bader_charge_of_the_gas's_atoms_at_its_end_e": -1.69, "barrier_eV": {"r²SCAN+rVV10": 0.91, "rev-vdW-DF2": 0.9, "optB88-vdW": 0.88, "spread": "0.03 eV (3%)"}, "reaction_energy_eV": {"r²SCAN+rVV10": -4.26, "rev-vdW-DF2": -3.53, "optB88-vdW": -3.77, "spread": "0.73 eV (17%)"}, "vibrations": "calculated", "log10_prefactor_per_second_at_400_C": 12.6, "notes_on_the_results": {"doubts": ["By r²SCAN+rVV10 at 400 °C its product mostly falls back, so its rate rests on the assumed further step, and would be higher if that is quicker."]}}, "log10_rate_of_the_fastest_reaction_per_site_per_second": {"r²SCAN+rVV10": [-5.3, -4.0, -3.2], "rev-vdW-DF2": [-5.5, -4.2, -3.3], "optB88-vdW": [-5.2, -3.9, -3.1], "spread": [0.3, 0.3, 0.2]}}, "HfO₂": {"cell": "1.19 nm², 105 atoms before the gas, 1×1 k-points and 540 eV", "doubts": ["Some of these results are doubtful; see the notes after them."], "whole_molecule": {"held_by": "2 bonds between its Mo and the face's O, 1 bond between its O and the face's Hf, 1 hydrogen bond between its Cl and the face's H and 1 hydrogen bond between its O and the face's H", "shortest_distances_Å": {"its Mo to the face's O": 2.07, "its O to the face's Hf": 2.21, "its Cl to the face's H": 2.14}, "its_most_stretched_bond": "Mo–Cl, by 9%", "bader_charge_of_the_bound_molecule_e": -0.22, "binding_energy_eV": {"r²SCAN+rVV10": -1.92, "rev-vdW-DF2": -1.5, "optB88-vdW": -1.7, "HSE06-D3(BJ)": -1.88, "ωB97M-V": -1.86, "spread": "0.42 eV (22%)"}, "vibrations": "calculated", "desorption": {"log10_prefactor_per_second_at_400_C": 18.1, "log10_rate_constant_per_second": {"r²SCAN+rVV10": [0.8, 4.7, 7.1], "rev-vdW-DF2": [4.8, 7.8, 9.7], "optB88-vdW": [3.0, 6.4, 8.5], "HSE06-D3(BJ)": [1.3, 5.0, 7.4], "ωB97M-V": [1.4, 5.1, 7.5], "spread": [4.0, 3.1, 2.6]}}}, "fastest_reaction_by_r²SCAN+rVV10_at_400_C": {"equation": "O–H* + MoO₂Cl₂ → O–MoO₂Cl* + HCl", "doubts": ["Some of these results are doubtful; see the notes after them."], "sort": "exchange of its Cl with the face's O–H", "lengths_at_its_top_Å": {"O–H, parting": 1.37, "H–Cl, forming": 1.44, "Mo–O, forming": 1.89}, "barrier_eV": {"r²SCAN+rVV10": 0.59, "rev-vdW-DF2": 0.48, "optB88-vdW": 0.54, "HSE06-D3(BJ)": 0.46, "ωB97M-V": 0.71, "spread": "0.25 eV (42%)"}, "reaction_energy_with_the_by_product_in_the_gas_eV": {"r²SCAN+rVV10": -1.02, "rev-vdW-DF2": -0.77, "optB88-vdW": -0.89, "HSE06-D3(BJ)": -1.1, "ωB97M-V": -1.01, "spread": "0.33 eV (32%)"}, "the_same_with_the_product_settled_to_a_lower_form_which_the_rates_do_not_use_eV": {"r²SCAN+rVV10": -1.22, "rev-vdW-DF2": -0.93, "optB88-vdW": -1.05, "HSE06-D3(BJ)": -1.31, "ωB97M-V": -1.21, "spread": "0.38 eV (31%)"}, "desorption_barrier_of_the_by_product_eV": {"r²SCAN+rVV10": 0.36, "rev-vdW-DF2": 0.33, "optB88-vdW": 0.36, "HSE06-D3(BJ)": 0.38, "ωB97M-V": 0.28, "spread": "0.10 eV (28%)"}, "vibrations": "calculated", "log10_prefactor_per_second_at_400_C": 12.4, "notes_on_the_results": {"doubts": ["An approximate top stands in for its transition state, so its rate is rough.", "Its top is a saddle that a separate search of ours found, and wasn't converged again here."]}}, "log10_rate_of_the_fastest_reaction_per_site_per_second": {"r²SCAN+rVV10": [4.2, 4.2, 4.1], "rev-vdW-DF2": [4.2, 4.2, 4.0], "optB88-vdW": [4.2, 4.2, 4.1], "HSE06-D3(BJ)": [4.2, 4.2, 4.1], "ωB97M-V": [4.2, 4.2, 4.1], "spread": [0.0, 0.0, 0.1]}, "other_reactions": [{"equation": "MoO₂Cl₂ → MoO₂Cl* + Cl*", "doubts": ["Some of these results are doubtful; see the notes after them."], "r²SCAN+rVV10": {"reaction_energy_eV": -1.87}, "notes_on_the_results": {"doubts": ["At 400 °C its product mostly falls back.", "One of its bonds parts where no saddle was located, so its saddle is that of another stage.", "Its saddle is very loose, or another motion's."]}}, {"equation": "O–H* + MoO₂Cl₂ → O–MoOCl₂(OH)*", "doubts": ["Some of these results are doubtful; see the notes after them."], "r²SCAN+rVV10": {"reaction_energy_eV": -1.96}, "notes_on_the_results": {"doubts": ["At 400 °C its product mostly falls back.", "Its reaction energy is that of a lower form of the product, to which no way was calculated."]}}], "notes_on_the_results": {"doubts": ["D3's coefficients for Mo switch near these structures, by a step of about 0.09 eV for each such atom, so HSE06-D3(BJ)'s values are less sure."]}}}, "inhibitor_on_the_clean_surfaces": {"TiN(100)": {"cell": "1.16 nm², 104 atoms before the gas, 3×3 k-points and 510 eV", "whole_molecule": {"held_by": "2 bonds between its C and the face's Ti", "shortest_distances_Å": {"its C to the face's Ti": 2.04}, "its_most_stretched_bond": "C–C, by 9%", "bader_charge_of_the_bound_molecule_e": -0.81, "binding_energy_eV": {"r²SCAN+rVV10": -1.14, "rev-vdW-DF2": -0.75, "optB88-vdW": -0.95, "spread": "0.39 eV (34%)"}, "vibrations": "calculated", "desorption": {"log10_prefactor_per_second_at_400_C": 17.6, "log10_rate_constant_per_second": {"r²SCAN+rVV10": [7.4, 9.7, 11.1], "rev-vdW-DF2": [11.1, 12.6, "at once"], "optB88-vdW": [9.1, 11.1, 12.2], "spread": [3.7, 2.9, null]}}}, "fastest_reaction_by_r²SCAN+rVV10_at_400_C": {"equation": "hexyne → C₆H₉* + H*, by C–H scission, on the face's metal atoms", "doubts": ["Some of these results are doubtful; see the notes after them."], "sort": "scission of one of its C–H bonds on the face's metal atoms", "lengths_at_its_top_Å": {"C–H, parting": 1.64}, "bader_charge_of_the_gas's_atoms_at_its_end_e": -1.1, "barrier_eV": {"r²SCAN+rVV10": 1.34, "rev-vdW-DF2": 1.21, "optB88-vdW": 1.23, "spread": "0.13 eV (10%)"}, "top_eV": {"r²SCAN+rVV10": 0.21, "rev-vdW-DF2": 0.46, "optB88-vdW": 0.28, "spread": "0.25 eV (119%)"}, "reaction_energy_eV": {"r²SCAN+rVV10": -0.83, "rev-vdW-DF2": -0.46, "optB88-vdW": -0.69, "spread": "0.37 eV (45%)"}, "vibrations": "calculated", "log10_prefactor_per_second_at_400_C": 13.7, "notes_on_the_results": {"doubts": ["By r²SCAN+rVV10 at 400 °C its H could return within a second, so its rate holds only if that H is carried off.", "Its reaction energy is that of a lower form of the product, to which no way was calculated."]}}, "log10_rate_of_the_fastest_reaction_per_site_per_second": {"r²SCAN+rVV10": [0.0, 0.3, 0.5], "rev-vdW-DF2": [-2.4, -1.6, -1.1], "optB88-vdW": [-0.6, -0.3, 0.0], "spread": [2.4, 1.9, 1.6]}, "other_reactions": [{"equation": "hexyne → C₆H₁₀*, with new covalent bonds", "r²SCAN+rVV10": {"top_eV": -0.08, "reaction_energy_eV": -0.85}, "notes_on_the_results": {"doubts": ["At 400 °C its product mostly falls back."]}}, {"equation": "hexyne → C₆H₉* + H*, by C–H scission, with the H going to the face's N", "r²SCAN+rVV10": {"top_eV": 0.12, "reaction_energy_eV": -0.33}, "notes_on_the_results": {"doubts": ["At 400 °C its product mostly falls back."]}}]}, "HfO₂": {"cell": "1.19 nm², 105 atoms before the gas, 1×1 k-points and 540 eV", "whole_molecule": {"held_by": "no bond or hydrogen bond, going by distances", "shortest_distances_Å": {"its C to the face's Hf": 2.91}, "bader_charge_of_the_bound_molecule_e": 0.02, "binding_energy_eV": {"r²SCAN+rVV10": -0.95, "rev-vdW-DF2": -0.77, "optB88-vdW": -1.01, "HSE06-D3(BJ)": -1.05, "ωB97M-V": -1.04, "spread": "0.28 eV (29%)"}, "vibrations": "calculated", "desorption": {"log10_prefactor_per_second_at_400_C": 16.7, "log10_rate_constant_per_second": {"r²SCAN+rVV10": [8.8, 10.6, 11.7], "rev-vdW-DF2": [10.6, 12.0, 12.8], "optB88-vdW": [8.3, 10.2, 11.3], "HSE06-D3(BJ)": [7.9, 9.9, 11.1], "ωB97M-V": [8.0, 10.0, 11.2], "spread": [2.7, 2.1, 1.7]}}}, "fastest_reaction_by_r²SCAN+rVV10_at_400_C": {"equation": "O–H* + hexyne → O–(hexyne·H)*", "doubts": ["Some of these results are doubtful; see the notes after them."], "sort": "addition of the face's O–H across its C≡C bond", "lengths_at_its_top_Å": {"O–H, parting": 0.99, "O–H, forming": 1.73, "O–C, forming": 2.08}, "bader_charge_of_the_gas's_atoms_at_its_end_e": 0.55, "barrier_eV": {"r²SCAN+rVV10": 1.72, "rev-vdW-DF2": 1.65, "optB88-vdW": 1.7, "HSE06-D3(BJ)": 1.89, "ωB97M-V": 1.97, "spread": "0.32 eV (19%)"}, "top_eV": {"r²SCAN+rVV10": 0.77, "rev-vdW-DF2": 0.88, "optB88-vdW": 0.69, "HSE06-D3(BJ)": 0.84, "ωB97M-V": 0.93, "spread": "0.24 eV (31%)"}, "reaction_energy_eV": {"r²SCAN+rVV10": -1.93, "rev-vdW-DF2": -1.78, "optB88-vdW": -1.92, "HSE06-D3(BJ)": -2.05, "ωB97M-V": -1.83, "spread": "0.27 eV (14%)"}, "vibrations": "calculated", "log10_prefactor_per_second_at_400_C": 10.8, "notes_on_the_results": {"doubts": ["Its top is that of an earlier step, on the one way that DFT traced back from its path's start, and another way might be lower."]}}, "log10_rate_of_the_fastest_reaction_per_site_per_second": {"r²SCAN+rVV10": [-8.9, -7.1, -5.9], "rev-vdW-DF2": [-9.9, -7.9, -6.6], "optB88-vdW": [-8.1, -6.5, -5.4], "HSE06-D3(BJ)": [-9.6, -7.6, -6.4], "ωB97M-V": [-10.4, -8.3, -6.9], "spread": [2.3, 1.8, 1.5]}}}, "inhibitor_layers": {"TiN(100)": {"form": "a layer of C₆H₉ from hexyne, held by C–Ti bonds (hexyne → C₆H₉* + ½ H₂)", "doubts": ["Some of these results are doubtful; see the notes after them."], "molecules_in_the_cell": 5, "molecules_per_nm2": 2.8, "height_Å": 5.1, "bonds_to_the_face": {"C–Ti": {"for_each_molecule": 2.0, "mean_Å": 2.38}}, "share_of_the_face_hidden_from_above": 0.89, "widest_opening_from_above_Å": 1.5, "widest_opening_with_one_missing_Å": 4.6, "energy_of_adding_the_first_eV": {"r²SCAN+rVV10": -0.92, "rev-vdW-DF2": -0.7, "optB88-vdW": -0.86, "spread": "0.22 eV (24%)"}, "notes_on_the_results": {"doubts": ["The program warned of the cell with 1 molecule (density in vacuum).", "The program warned of the cell with 2 molecules (density in vacuum).", "The program warned of the cell with 3 molecules (density in vacuum).", "The program warned of the cell with 4 molecules (density in vacuum).", "The program warned of the cell with 5 molecules (density in vacuum).", "The program warned of the cell with 6 molecules (density in vacuum).", "The program warned of the layer with a hole (density in vacuum)."]}}, "HfO₂": {"no_layer": "No layer was built, since by r²SCAN+rVV10 the whole molecule leaves within a second even at 100 °C, and no reaction that was found would leave a lasting product within an hour at 1 kPa and up to 400 °C."}}, "precursor_on_a_full_layer": {"TiN(100)": {"cell": "1.78 nm², with 235 atoms in the slab and its layer, 2×2 k-points and a cutoff of 540 eV", "whole_molecule": {"held_by": "bonding of its O to the face's Ti, bonding of its Mo to an inhibitor's C and bonding of its Cl to the face's Ti", "shortest_distances_Å": {"its Mo to an inhibitor's C": 2.07, "its O to the face's Ti": 1.8}, "height_of_its_Mo_above_the_undisturbed_layer's_highest_heavy_atom_Å": -2.2, "bader_charge_of_the_bound_molecule_e": -0.97, "binding_energy_eV": {"r²SCAN+rVV10": -3.56, "rev-vdW-DF2": -2.8, "optB88-vdW": -2.97, "spread": "0.76 eV (21%)"}, "vibrations": "estimated", "desorption": {"log10_prefactor_per_second_at_400_C": 19.1, "log10_rate_constant_per_second": {"r²SCAN+rVV10": [-14.6, -7.0, -2.3], "rev-vdW-DF2": [-7.2, -1.3, 2.4], "optB88-vdW": [-8.9, -2.6, 1.3], "spread": [7.4, 5.7, 4.7]}}}, "reactions": "No attack on the inhibitor was searched, since none of the usual sorts suits it and this precursor. The products of scission of its Mo–Cl bond didn't keep their bonds as DFT relaxed them."}}, "precursor_on_a_layer_with_one_molecule_missing": {"TiN(100)": {"cell": "1.78 nm², with 220 atoms in the slab and its layer, 2×2 k-points and a cutoff of 540 eV", "not_searched": ["No further reaction was searched, since in the learned potential the precursor reacts freely with the face itself."], "whole_molecule": {"held_by": "bonding of its O to the face's Ti, bonding of its Mo to the face's N and bonding of its Cl to the face's Ti", "shortest_distances_Å": {"its O to the face's Ti": 1.87, "its Mo to the face's N": 2.02}, "height_of_its_Mo_above_the_undisturbed_layer's_highest_heavy_atom_Å": -2.7, "bader_charge_of_the_bound_molecule_e": -1.63, "binding_energy_eV": {"r²SCAN+rVV10": -4.27, "rev-vdW-DF2": -3.55, "optB88-vdW": -3.8, "spread": "0.72 eV (17%)"}, "vibrations": "estimated", "desorption": {"log10_prefactor_per_second_at_400_C": 19.1, "log10_rate_constant_per_second": {"r²SCAN+rVV10": [-21.4, -12.3, -6.6], "rev-vdW-DF2": [-14.4, -6.9, -2.2], "optB88-vdW": [-16.8, -8.8, -3.7], "spread": [7.0, 5.4, 4.4]}}}, "fastest_reaction_by_r²SCAN+rVV10_at_400_C": {"equation": "MoO₂Cl₂ → MoO₂Cl* + Cl*", "doubts": ["Some of these results are doubtful; see the notes after them."], "sort": "scission of its Mo–Cl bond", "lengths_at_its_top_Å": {"Mo–Cl, parting": 3.43}, "barrier_eV": {"r²SCAN+rVV10": 0.69, "rev-vdW-DF2": 0.71, "optB88-vdW": 0.63, "spread": "0.08 eV (12%)"}, "top_eV": {"r²SCAN+rVV10": -3.58, "rev-vdW-DF2": -2.83, "optB88-vdW": -3.16, "spread": "0.75 eV (21%)"}, "reaction_energy_eV": {"r²SCAN+rVV10": -3.6, "rev-vdW-DF2": -2.83, "optB88-vdW": -3.17, "spread": "0.77 eV (21%)"}, "vibrations": "from the clean face and estimated", "log10_prefactor_per_second_at_400_C": 13.2, "notes_on_the_results": {"doubts": ["By r²SCAN+rVV10 at 400 °C its product mostly falls back, so its rate rests on the assumed further step, and would be higher if that is quicker."]}}, "log10_rate_of_the_fastest_reaction_per_site_per_second": {"r²SCAN+rVV10": [-5.9, -4.4, -3.4], "rev-vdW-DF2": [-6.4, -4.7, -3.7], "optB88-vdW": [-5.6, -4.1, -3.2], "spread": [0.8, 0.6, 0.5]}}}, "comparison": {"about": "These are calculated steps on ideal slabs, and no forecast of whether or where a film grows, even where the methods agree. A rule that we built on such steps called 22 of 50 published cases of selective deposition rightly (44%), where always saying “no selectivity” gets 25. What follows comes from the same states as the rates above. The precursor's uptake is how often an empty site gains it for at least a second. Where the bound molecule stays that long, every collision is assumed to count, less any that a calculated saddle before that state turns back. Otherwise it's the collisions times the chance of its likeliest reaction that leaves its central atom there. It has a range where a product can fall back or carry that atom off, or where the whole molecule, if it ignored its neighbours, would fill most sites but leaves within a second, as the further step that uses that state up takes a second or no time. Where r²SCAN+rVV10 has a by-product leave within that second, its calculated exit is the further step, and gives no range. By our own criterion the inhibitor stays where a lone molecule takes the layer's form within 100 s at 100 Pa, and then can't return to the gas within a second. A form that loses an H to a metal, or an acidic one to a bare metallic nitride's N or a metal's adsorbed O (whose hop to the metal is assumed), stays instead unless it's over 0.2 eV uphill in free energy, with that H adsorbed or gone as H₂ at 0.1 Pa, and always where we lack the H's energy. The layer is then taken to be complete, unless heat removes one of its molecules, or takes one over the top of a scission on a metal (other than a β hydrogen's), within a second, which may only thin it, and the precursor then has no rate. Nor has it where a form that wouldn't last crosses such a top, or loses one of two fragments other than H, sooner than it returns to the gas. Otherwise, where no form stays the surface is taken to be clean, though a few molecules may still break there, and where only another form does, whose layer wasn't calculated, the precursor has no rate. A layer is full by our own cut-off on what a further molecule gains, and a missing molecule's site is as it was before the inhibitor came. Further bonds, cross-links and reactions of a molecule's leftover ligands are left out, and only a few sorts of loss were searched. A form that has given off a by-product is assumed not to return, though on a hydroxylated oxide it might, by taking a neighbouring OH's proton.", "the_inhibitor's_fate": {"TiN(100)": {"note": "These leave out its decomposition, which has no calculated rate.", "r²SCAN+rVV10": ["stays unless it decomposes", "stays but may not fill its layer", "stays but may not fill its layer"], "rev-vdW-DF2": ["reacts too slowly to stay", "stays but may not fill its layer", "stays only if its by-product can't return"], "optB88-vdW": ["stays unless it decomposes", "stays unless it decomposes", "stays but may not fill its layer"]}, "HfO₂": {"r²SCAN+rVV10": ["reacts too slowly to stay", "reacts too slowly to stay", "reacts too slowly to stay"], "rev-vdW-DF2": ["reacts too slowly to stay", "reacts too slowly to stay", "reacts too slowly to stay"], "optB88-vdW": ["reacts too slowly to stay", "reacts too slowly to stay", "reacts too slowly to stay"], "HSE06-D3(BJ)": ["reacts too slowly to stay", "reacts too slowly to stay", "reacts too slowly to stay"], "ωB97M-V": ["reacts too slowly to stay", "reacts too slowly to stay", "reacts too slowly to stay"]}}, "log10_of_the_precursor's_uptake_on_TiN(100)_over_that_on_HfO₂": {"without the inhibitor": {"r²SCAN+rVV10": [0.0, 0.0, 0.0], "rev-vdW-DF2": [0.0, 0.0, 0.1], "optB88-vdW": [0.0, 0.0, 0.0], "spread": [0.0, 0.0, 0.1]}}, "at_400_C": {"the inhibitor": "By r²SCAN+rVV10, on TiN(100) the inhibitor stays but may not fill its layer, and on HfO₂ it reacts too slowly to stay. On TiN(100) the layer's form lasts only if the H that it loses is carried off. On TiN(100) the full layer's free energy is about 0.2 eV a cell above that of 4 of its 5 molecules, with its by-product at 0.1 Pa, so it may not fill. On TiN(100) no rate is given for the layer's loss by heat or H₂.", "without the inhibitor": "By r²SCAN+rVV10, on TiN(100) the precursor binds by 4.9 eV and stays, and is assumed to be taken up at every collision, which is an upper limit, as any barrier on its way in is left out. On HfO₂ the precursor is taken up by reacting (O–H* + MoO₂Cl₂ → O–MoO₂Cl* + HCl), at very roughly 10^4 s⁻¹. On HfO₂ the top is approximate, so the rate is rough. Its calculated uptake is within tenfold on the two by all 3 methods. It's over 1 s⁻¹ on both by all 3 methods."}}}